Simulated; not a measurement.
{"formula": "Ag2CdGeS4", "space_group": "I-42m", "property": "elastic stiffness", "method": {"name": "r²SCAN, from the stresses under strains of about 1% with the atoms relaxed, at 0 K", "program": "dft", "known_error": "In our tests of r²SCAN on semiconductors and insulators without moments, the bulk modulus was typically 6% from the measured one (167 crystals), and the shear modulus 4%, mostly too high (57)."}, "notes": ["The constants are the independent ones, in Voigt's notation, with x along a and y in the plane of a and b.", "The first three moduli are a polycrystal's, as Hill's means of Reuss's and Voigt's bounds, and they give the sound speeds and the Debye temperature. The hydrostatic bulk modulus is a single crystal's, in the limit of zero pressure. The minimum conductivity is Cahill's estimate of what vibrations alone would carry in the same solid fully disordered, at high temperature, and isn't the crystal's.", "An elastically stable crystal can still have unstable vibrations.", "The remaining notes are on the crystal's structure and ground state.", "r²SCAN puts Cu's and Ag's filled d levels too high, so such a compound's gap is typically 0.6 to 1.1 eV too narrow, and can close."], "structure": {"cell": {"a": 5.607, "c": 11.712}, "sites": [["Ag", "4d", 0, 0.5, 0.25], ["Cd", "2a", 0, 0, 0], ["Ge", "2b", 0, 0, 0.5], ["S", "8i", 0.2248, 0.2248, 0.3848]], "relaxed_in": "r²SCAN", "starting_structure": "a calculated one from the Alexandria database"}, "values": {"bulk_modulus_GPa": 61.5, "shear_modulus_GPa": 16.3, "young_modulus_GPa": 44.9, "poisson_ratio": 0.38, "elastically_stable": true, "elastic_constants_GPa": {"C11": 74.7, "C12": 55.9, "C13": 53.7, "C33": 77.5, "C44": 20.2, "C66": 25.3}, "density_g_per_cm3": 4.77, "hydrostatic_bulk_modulus_GPa": 61.5, "bulk_modulus_bounds_GPa": [61.5, 61.5], "shear_modulus_bounds_GPa": [15.2, 17.4], "universal_anisotropy_index": 0.72, "bulk_over_shear_modulus": 3.78, "young_moduli_along_x_y_z_GPa": [28.2, 28.2, 33.3], "linear_compressibilities_along_x_y_z_per_TPa": [5.47, 5.47, 5.33], "longitudinal_sound_speed_km_per_s": 4.18, "transverse_sound_speed_km_per_s": 1.85, "mean_sound_speed_km_per_s": 2.08, "debye_temperature_K": 218, "minimum_lattice_thermal_conductivity_W_per_m_K": 0.54}, "measured": ["Measured on Ag2CdGeS4 (orthorhombic): density 4.827 g/cm³ (calculated from X-ray cell).", "Measured on Ag2CdGeS4 (orthorhombic, Pmn2_1, Pmn21): density 4.8334 g/cm³ (X-ray density).", "Measured on Ag2CdGeS4 (orthorhombic): density 4.8334 g/cm³ (calculated from X-ray cell)."], "ground_state": {"method": "r²SCAN", "program": "dft", "energy_above_hull_meV_per_atom": 15, "magnetic_order": "none"}, "notes_on_the_results": {"notes": ["The remaining notes are on the crystal's structure and ground state.", "The crystal lies 15 meV per atom above another structure of this formula, one from the Materials Project in space group Pna2_1."]}, "run_times": {"this_property": ["r²SCAN relaxation in a fixed cell for the elastic constants, 5 runs (8 atoms, 288 k-points): from 10 s (2 steps) to 31 s (5 steps) on 16 vCPUs (AMD EPYC), summing to 1.8 min.", "r²SCAN single point for the elastic constants (8 atoms, 288 k-points): 14 s on 4 vCPUs (AMD EPYC).", "Together these used 30 vCPU-minutes."]}}